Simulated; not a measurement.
{"formula": "MnRh5Zn2", "space_group": "I4/mmm", "property": "plasma frequency and Fermi velocity", "method": {"name": "r²SCAN", "program": "The DFT code and BoltzTraP2 26.3.1", "known_error": "In our tests on 28 metals, its plasma frequencies missed the measured ones by 13% in the median and were mostly too high, most of all in the magnets Fe and FeSn, at 1.7 and 2.6 times the measured."}, "notes": ["The sums over the Fermi surface are at 300 K, without spin–orbit coupling. The plasma frequency is Drude's, unscreened. All electrons are taken to have one mean free path λ, which isn't calculated. Correlations that make electrons heavier are left out.", "These are the figures of the magnetic order that is given, and can change much with that order.", "The remaining notes are on the crystal's structure and ground state.", "r²SCAN can give a metal moments that are too large, or that the real one lacks, and can choose the wrong order."], "caution": "Some of these results are doubtful; see the notes after them.", "values": {"plasma_frequency_eV": 3.15, "rms_fermi_velocity_1e5_m_per_s": 2.47, "resistivity_times_mean_free_path_1e-16_ohm_m2": 13.8, "lowest_plasma_frequency_eV": 3.0, "highest_plasma_frequency_eV": 3.22, "resistivity_times_mean_free_path_along_best_axis_1e-16_ohm_m2": 13.4, "resistivity_times_mean_free_path_along_worst_axis_1e-16_ohm_m2": 14.9}, "structure": {"cell": {"a": 3.907, "c": 14.22}, "sites": [["Mn", "2a", 0, 0, 0], ["Rh", "2b", 0, 0, 0.5], ["Rh", "8g", 0, 0.5, 0.1267], ["Zn", "4e", 0, 0, 0.2492]], "relaxed_in": "r²SCAN", "starting_structure": "a calculated one from the Alexandria database"}, "ground_state": {"method": "r²SCAN", "program": "dft", "energy_above_hull_meV_per_atom": 57, "magnetic_order": "antiferromagnetic"}, "notes_on_the_results": {"notes": ["The plasma frequency is 3.22 eV in the ab plane and 3.00 along c, with a root mean square of 3.15. On their own k-mesh, these sums have 0.84 states per eV and atom at the Fermi level.", "The resistivity times λ is 13.4 × 10⁻¹⁶ Ω m² in the ab plane and 14.9 along c, with a harmonic mean of 13.8.", "A check of the slopes at some points suggests that the interpolation makes the plasma frequency about 6% too low."]}, "run_times": {"this_property": ["r²SCAN single point with band energies, 76 runs (16 atoms, 480 k-points, spin-polarised): from 41 s (bands at 111 k-points) to 3.9 min (bands at 372 k-points) on 16 vCPUs, summing to 1.7 h.", "BoltzTraP2, band interpolation and Boltzmann transport, 4 runs (16 atoms): from 8 s (24 bands, 111 irreducible k-points) to 36 s (26 bands, 2,018 irreducible k-points) on 4 vCPUs (AMD EPYC), summing to 63 s.", "BoltzTraP2, band interpolation and Boltzmann transport, 2 runs (16 atoms, 26 bands): 2.2 min (6,697 irreducible k-points) and 15 min (15,806 irreducible k-points) on 32 vCPUs.", "Together these used 36 vCPU-hours."]}}